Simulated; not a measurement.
{"formula": "ZrTiSnO6", "space_group": "P4_2nm", "property": "electric field gradients and quadrupole couplings", "method": {"name": "r²SCAN", "program": "dft", "known_error": "In our tests on 74 crystals, 83 quadrupole couplings of various elements lay typically 10% from the measured ones, and within 25% four times in five, though small ones can be far off."}, "notes": ["The gradients are for atoms at rest. Vzz is the tensor's principal value of largest size. A coupling is the size of eQVzz/h, for the isotope's tabulated quadrupole moment Q (Stone, IAEA, INDC(NDS)-0833, 2021). A site's number counts its element's sites in the structure's order.", "Spin–orbit coupling is left out, which can move the gradients at and beside Sn. In our tests it moved some heavy elements' by next to nothing, and Bi's in Bi₂Se₃ by over half.", "The remaining notes are on the crystal's structure and ground state.", "The gap in r²SCAN is typically 20 to 30% too narrow, by our tests."], "caution": "Some of these results are doubtful; see the notes after them.", "values": {"sites": {"Zr": {"Vzz_1e21_V_per_m2": 7.7, "asymmetry": 0.16, "isotope": "91Zr", "quadrupole_coupling_size_MHz": 32.8, "highest_NQR_line_MHz": 9.78}, "Ti": {"Vzz_1e21_V_per_m2": 2.01, "asymmetry": 0.88, "Vzz_axis": "at right angles to c", "isotope": "49Ti", "quadrupole_coupling_size_MHz": 12.0, "highest_NQR_line_MHz": 2.36}, "Sn": {"Vzz_1e21_V_per_m2": -4.83, "asymmetry": 0.06}, "O1": {"Vzz_1e21_V_per_m2": 5.03, "asymmetry": 0.64, "isotope": "17O", "quadrupole_coupling_size_MHz": 3.11, "highest_NQR_line_MHz": 0.873}, "O2": {"Vzz_1e21_V_per_m2": 5.91, "asymmetry": 0.55, "isotope": "17O", "quadrupole_coupling_size_MHz": 3.66, "highest_NQR_line_MHz": 1.04}, "O3": {"Vzz_1e21_V_per_m2": 6.21, "asymmetry": 0.65, "isotope": "17O", "quadrupole_coupling_size_MHz": 3.85, "highest_NQR_line_MHz": 1.08}}}, "structure": {"cell": {"a": 4.747, "c": 9.418}, "sites": [["Zr", "2a", 0, 0, 0], ["Ti", "2a", 0, 0, 0.3313], ["Sn", "2a", 0, 0, 0.6669], ["O", "4c", 0.1888, 0.1888, 0.4948], ["O", "4c", 0.1922, 0.1922, 0.1763], ["O", "4c", 0.2048, 0.2048, 0.8312]], "relaxed_in": "r²SCAN", "starting_structure": "a calculated one from the Alexandria database"}, "ground_state": {"method": "r²SCAN", "program": "dft", "energy_above_hull_meV_per_atom": 62, "magnetic_order": "none"}, "notes_on_the_results": {"notes": ["Where the asymmetry is near 1, Vzz's sign and axis say little."]}, "run_times": {"this_property": ["r²SCAN single point with electric field gradients (18 atoms, 192 k-points): 22 s on 4 vCPUs (AMD EPYC)."]}}